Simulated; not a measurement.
{"formula": "CaInPuBr6", "space_group": "P-31c", "property": "magnetic ground state among collinear orders", "method": {"name": "r²SCAN+rVV10", "program": "dft", "known_error": "On compounds of Ce, Yb and the actinides in our tests, it told rightly whether a magnet has a net moment or is an antiferromagnet in 29 of 41, and gave moments to 30 of 43 that have no magnetic order."}, "notes": ["The moments are spins alone, and a site's is that within a sphere whose radius is about 0.4 of its atom's shortest bond.", "The values with spin–orbit coupling rest on a further run, with no atom moved and the spins started along c. All the others leave it out. A small change in an actinide's spin doesn't show that the coupling matters little.", "A partly filled 5f shell has several states in r²SCAN, and a calculation can end in one that is up to 0.1 eV per atom above the lowest, with another gap and another ranking of the magnetic orders.", "The moments on plutonium are the spins alone, without the orbital moment, which opposes the spin and is usually as large or larger. The real moments on plutonium, and their order, may be quite different, or they may vanish. With five 5f electrons plutonium's real moment is about 1 μB at most, and with six it is zero, so a larger spin here doesn't mean a larger real moment.", "r²SCAN puts the filled 5f levels of plutonium too high and the empty ones too low, so the real gap may be much wider than r²SCAN's, as it was by 1.5 to 2 eV in our tests of three dioxides.", "With spin–orbit coupling a gap in r²SCAN+rVV10 is usually too narrow, so it needn't be nearer the real one than the gap without."], "caution": "Some of these results are doubtful; see the notes after them.", "structure": {"cell": {"a": 7.464, "c": 13.49}, "sites": [["Ca", "2c", "1/3", "2/3", 0.25], ["In", "2b", 0, 0, 0], ["Pu", "2d", "2/3", "1/3", 0.25], ["Br", "12i", 0.0006, 0.367, 0.629]], "relaxed_in": "r²SCAN+rVV10", "starting_structure": "a calculated one from the Alexandria database"}, "values": {"magnetic_order": "ferromagnetic", "kind_of_order_is_decided_in_this_method": false, "net_moment_μB_per_formula_unit": 5.0, "magnetisation_T": 0.18, "site_moments_μB": {"Pu": 4.81}, "with_spin_orbit": {"sizes_of_spin_moments_μB": {"Pu": 4.64}, "net_spin_moment_μB_per_formula_unit": 4.86}, "without_it_on_the_same_k_points": {"sizes_of_spin_moments_μB": {"Pu": 4.81}, "net_spin_moment_μB_per_formula_unit": 5.0}, "list_of_orders_from_another_structure_or_filling": [{"order": "parallel spins", "energy_meV_per_magnetic_atom": 0}, {"order": "spins opposed in 2/3 of the Pu–Pu pairs at 7.46 Å and none at 7.99 Å", "energy_meV_per_magnetic_atom": 0.1}, {"order": "spins opposed in 2/3 of the Pu–Pu pairs at 7.46 Å and all at 7.99 Å", "energy_meV_per_magnetic_atom": 0.2}, {"order": "spins opposed in none of the Pu–Pu pairs at 7.46 Å and all at 7.99 Å", "energy_meV_per_magnetic_atom": 0.6}]}, "ground_state": {"method": "r²SCAN+rVV10", "program": "dft", "energy_above_hull_meV_per_atom": 37}, "notes_on_the_results": {"notes": ["By their coarse meshes of k-points, the list's energies can be several meV off.", "The runs in the list of orders had another structure, spin state or filling of the orbitals than the ground state, so their energies don't measure the coupling of its spins.", "The magnetic order is undecided, since the lowest states are too close to rank with confidence. One of them has opposed spins and no net moment, and the values are for another.", "This is the lowest state found from 14 collinear starts. The list's distances and energies, per Pu, are from rougher runs with fewer k-points, on one structure close to the final one. With the two compared states relaxed and with the full k-points, the best other state (spins opposed in 2/3 of the pairs at 7.46 Å and half at 7.99 Å) lies 0.2 meV per Pu higher. The list leaves out further states, from +12.9 up.", "Parallel spins gain 274 meV per Pu on leaving the crystal's symmetry, under which the electrons share a degenerate level's orbitals equally. That comes from filling some of those orbitals rather than others, together with the distortion, and mostly from the filling if the atoms hardly move.", "Spin–orbit coupling, which the search of orders leaves out, splits an f shell's levels by itself, so the real crystal may gain nothing by distorting.", "A distortion to a lower symmetry strains the crystal by up to 0.4% and shifts atoms by up to 0.02 Å, which is averaged out in the structure that is given."]}}